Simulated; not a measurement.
{"formula": "Ba3ZrIr2O9", "space_group": "P6_3/mmc", "property": "plasma frequency and Fermi velocity", "method": {"name": "r²SCAN", "program": "The DFT code and BoltzTraP2 26.3.1", "known_error": "In our tests on 28 metals, its plasma frequencies missed the measured ones by 13% in the median and were mostly too high, most of all in the magnets Fe and FeSn, at 1.7 and 2.6 times the measured."}, "notes": ["BoltzTraP2 interpolated the bands from 120 irreducible k-points. The sums over the Fermi surface are at 300 K, without spin–orbit coupling. The plasma frequency is Drude's, unscreened. All electrons are taken to have one mean free path λ, which isn't calculated. Correlations that make electrons heavier are left out.", "The remaining notes are on the crystal's structure and ground state.", "The ground state's two gaps alone don't show whether spin–orbit coupling has inverted the bands."], "caution": "Some of these results are doubtful; see the notes after them.", "structure": {"cell": {"a": 5.81, "c": 14.306}, "sites": [["Ba", "2b", 0, 0, 0.25], ["Ba", "4f", "1/3", "2/3", 0.0939], ["Zr", "2a", 0, 0, 0], ["Ir", "4f", "1/3", "2/3", 0.664], ["O", "6h", 0.506, 0.012, 0.25], ["O", "12k", 0.1703, 0.3406, 0.583]], "relaxed_in": "r²SCAN", "starting_structure": "a calculated one from the Materials Project"}, "values": {"plasma_frequency_eV": 0.27, "rms_fermi_velocity_1e5_m_per_s": 1.07, "resistivity_times_mean_free_path_1e-16_ohm_m2": 764, "lowest_plasma_frequency_eV": 0.26, "highest_plasma_frequency_eV": 0.3, "resistivity_times_mean_free_path_along_best_axis_1e-16_ohm_m2": 718, "resistivity_times_mean_free_path_along_worst_axis_1e-16_ohm_m2": 789}, "ground_state": {"method": "r²SCAN", "program": "dft", "energy_above_hull_meV_per_atom": 0, "magnetic_order": "none"}, "notes_on_the_results": {"notes": ["The plasma frequency is 0.26 eV in the ab plane and 0.30 along c, with a root mean square of 0.27. On their own k-mesh, these sums have 0.035 states per eV and atom at the Fermi level.", "The resistivity times λ is 789 × 10⁻¹⁶ Ω m² in the ab plane and 718 along c, with a harmonic mean of 764.", "In this method it has few carriers, whose number rests on a slight overlap of the bands, so these figures are only rough.", "The remaining notes are on the crystal's structure and ground state.", "The ground state's bands, in r²SCAN, touch or overlap only slightly, and that functional can close a real gap."]}, "run_times": {"this_property": ["r²SCAN single point with band energies, 5 runs (30 atoms, 147 k-points): from 14 s (bands at 30 k-points) to 66 s (bands at 320 k-points) on 16 vCPUs (AMD EPYC), summing to 3.2 min.", "BoltzTraP2, band interpolation and Boltzmann transport, 3 runs (30 atoms, 6 bands): from 2 s (30 irreducible k-points) to 2 s (120 irreducible k-points) on 4 vCPUs (AMD EPYC), summing to 6 s.", "Together these used 52 vCPU-minutes."]}}